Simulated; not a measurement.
{"material": "amorphous La₁O₁.₀₉N₀.₂₇ on monolayer WS₂", "family": "amorphous insulators on monolayer channels", "design": {"channel": "WS2", "host": "La", "guest": null, "share": 0.1, "nitrogen": 0.2}, "what": "one periodic stack of amorphous La₁O₁.₀₉N₀.₂₇ and monolayer WS₂, with two interfaces", "formula": "La42W12H8N12O49S24", "method": "A stack is periodic, with one perfect trigonal prismatic sheet of 12 formula units between the two faces of a film of the insulator. The film was melted and quenched alone by the learned potential PET-MAD, with every mass set to 25 u, and four hydrogens on each face, which extra anions balance (two H₂O in an oxide). Restraints kept it within 21 Å, the anions apart, and each hydrogen on an anion near its face. That potential, with D3's dispersion, laid the sheet on the film and set the stack's height. Then r²SCAN+rVV10 relaxed its atoms for up to about eight steps at Γ, and r²SCAN at one other k-point lined up the sheet and the film's middle by the potentials at their atoms. The insulator's edges are medians over 6 cells of the glass alone, which PET-MAD quenched and r²SCAN relaxed. They are from PBE0 with 1/ε∞ of exact exchange, in one snapshot of PET-MAD's zero-point and 300 K vibrations. The sheet is cut from the 2H crystal, as r²SCAN+rVV10 relaxes that. Its edges are the free sheet's in HSE06, each moved as spin–orbit coupling moves r²SCAN's. The code is our DFT code, but for the crystal, the spin–orbit shifts and the glass's ε∞, which are VASP's.", "check_against_measurements": {"summary": "This method failed its check, against 20 barriers for holes by photoemission on MoS₂ and WS₂ of one or more layers. A change of insulator was 1.31 eV off (root mean square), where 0.5 was allowed and predicting no change gives 1.28. The values were 1.0 eV off, and the worst, one each of TiO₂ and ZnO, 2.5 eV. Three changes of channel on silica were 0.95 eV off, against 0.57. Six conduction edges by internal photoemission were from 0.4 eV too low to 1.4 eV too high. These figures are from before hydrogen was tethered to the anions in the melt. The channel's gap, which the barrier for electrons subtracts, is unchecked, as are the density, the permittivity and the bonds.", "properties": {}}, "caveats": ["The barriers rest on the dipoles of the film's faces, which the potential and the assumed amount of hydrogen set, and the standard errors leave that out. The potential feels no long-range field, and nothing keeps a film unpolarised. So a stack's barriers are for the film's middle, between faces whose own can differ by 2 eV. An insulator that is grown on a sheet may meet it quite differently, and its screening of the sheet's gap isn't included.", "A stack has a gap if r²SCAN gives it over 0.3 eV at its one k-point. The others are averaged in, and the mean is unsound if they are the majority.", "By our own rule, a cell is partly crystallised if its cations' strongest Bragg peak is over half a perfect crystal's. Glassy ones have 0.15 to 0.4 of it, and some lie between.", "The hybrid's gaps of these glasses can miss those of real films by about 2 eV either way. Silica's is 9.9 eV against a measured 8.9 (Afanas'ev and Stesmans, 2000).", "The quick quench leaves defects in some films, such as molecules of water, or silicon with under four anions."], "this_stack": {"electron_barrier_ev": null, "hole_barrier_ev": null, "r2scan_gap_at_one_k_point_ev": 0.021}, "mean_of_all_stacks": {"electron_barrier_ev": null, "hole_barrier_ev": null, "percent_with_a_gap": 0.0}, "partly_crystallised": false, "strongest_bragg_peak_of_the_cations": 0.489, "closest_pair_across_without_hydrogen": {"atoms": "S–O", "angstrom": 2.92}, "hydrogens_on_no_anion": 0, "quench_ps": 15.3, "structure_from_learned_potential": {"lattice_angstrom": [[10.97, 0.0, 0.0], [-5.485, 9.5, 0.0], [0.0, 0.0, 25.474]], "sites_fractional": [["W", 0.1521, 0.6761, 0.0631], ["S", 0.8198, 0.3445, 0.0018], ["S", 0.8197, 0.3423, 0.1246], ["W", 0.3216, 0.0109, 0.0621], ["S", 0.9862, 0.678, 0.0025], ["S", 0.9878, 0.6772, 0.1252], ["W", 0.1535, 0.177, 0.0617], ["S", 0.8195, 0.843, 0.0026], ["S", 0.8202, 0.844, 0.1255], ["W", 0.3206, 0.5106, 0.0624], ["S", 0.9861, 0.1769, 0.0007], ["S", 0.9885, 0.1779, 0.1243], ["W", 0.4884, 0.843, 0.0626], ["S", 0.153, 0.5108, 0.0015], ["S", 0.1535, 0.5101, 0.1235], ["W", 0.4874, 0.3432, 0.0619], ["S", 0.1518, 0.0082, 0.0012], ["S", 0.157, 0.0115, 0.1229], ["W", 0.6529, 0.6767, 0.0637], ["S", 0.3207, 0.3441, 0.0005], ["S", 0.3199, 0.343, 0.1221], ["W", 0.8207, 0.0105, 0.0634], ["S", 0.4876, 0.6763, 0.0014], ["S", 0.4848, 0.6764, 0.125], ["W", 0.6533, 0.1764, 0.0625], ["S", 0.32, 0.8416, 0.0023], ["S", 0.321, 0.8439, 0.1228], ["W", 0.8202, 0.5103, 0.0636], ["S", 0.4871, 0.1761, 0.0003], ["S", 0.4862, 0.1765, 0.1239], ["W", 0.9862, 0.8432, 0.0638], ["S", 0.6549, 0.5118, 0.0017], ["S", 0.6521, 0.5085, 0.1244], ["W", 0.9863, 0.343, 0.063], ["S", 0.6544, 0.0099, 0.0011], ["S", 0.6534, 0.0106, 0.1242], ["La", 0.6197, 0.9953, 0.8015], ["La", 0.0471, 0.4748, 0.4503], ["O", 0.7272, 0.7813, 0.3734], ["La", 0.9599, 0.9854, 0.6911], ["La", 0.6836, 0.106, 0.5017], ["La", 0.9768, 0.698, 0.5362], ["La", 0.198, 0.8658, 0.895], ["O", 0.1177, 0.0481, 0.4465], ["La", 0.254, 0.0034, 0.7626], ["La", 0.5394, 0.9884, 0.251], ["O", 0.6596, 0.4414, 0.3583], ["La", 0.7082, 0.4473, 0.4512], ["O", 0.7363, 0.148, 0.726], ["La", 0.64, 0.016, 0.6465], ["N", 0.0492, 0.0178, 0.2348], ["N", 0.8754, 0.4358, 0.5137], ["O", 0.9948, 0.3097, 0.3685], ["La", 0.5095, 0.5477, 0.3516], ["La", 0.6586, 0.6764, 0.6032], ["La", 0.3765, 0.7595, 0.536], ["O", 0.7762, 0.0505, 0.275], ["O", 0.2689, 0.9523, 0.3778], ["N", 0.6098, 0.524, 0.5273], ["O", 0.5451, 0.007, 0.3403], ["O", 0.3995, 0.2842, 0.7425], ["O", 0.997, 0.8168, 0.7421], ["O", 0.7135, 0.8469, 0.6767], ["O", 0.9867, 0.4292, 0.2589], ["O", 0.0984, 0.2893, 0.4949], ["O", 0.4986, 0.8949, 0.4556], ["N", 0.3408, 0.3033, 0.3297], ["O", 0.1859, 0.7967, 0.8073], ["O", 0.9774, 0.4642, 0.8011], ["O", 0.1994, 0.0603, 0.6788], ["N", 0.4056, 0.5743, 0.4312], ["La", 0.2647, 0.3017, 0.8088], ["La", 0.6469, 0.7635, 0.466], ["O", 0.067, 0.6274, 0.89], ["O", 0.1865, 0.0502, 0.8453], ["O", 0.6078, 0.5604, 0.2543], ["La", 0.1648, 0.2368, 0.395], ["La", 0.0141, 0.2403, 0.2728], ["N", 0.2436, 0.4608, 0.751], ["O", 0.9461, 0.7584, 0.3034], ["O", 0.2817, 0.5373, 0.5763], ["La", 0.6204, 0.3248, 0.5811], ["La", 0.3911, 0.3163, 0.242], ["O", 0.4725, 0.0675, 0.539], ["La", 0.7776, 0.0859, 0.3757], ["O", 0.8321, 0.1457, 0.8558], ["O", 0.7656, 0.1883, 0.5873], ["La", 0.3105, 0.0175, 0.4702], ["O", 0.1521, 0.9471, 0.5411], ["La", 0.9303, 0.6507, 0.8133], ["La", 0.6041, 0.6758, 0.7431], ["O", 0.9372, 0.8029, 0.8873], ["O", 0.7502, 0.8652, 0.7977], ["La", 0.7992, 0.8495, 0.2846], ["O", 0.6938, 0.4763, 0.6476], ["La", 0.9053, 0.5286, 0.3204], ["O", 0.4555, 0.7763, 0.754], ["La", 0.9925, 0.3198, 0.7301], ["La", 0.3645, 0.4041, 0.5093], ["O", 0.4369, 0.1334, 0.2691], ["La", 0.993, 0.0331, 0.5192], ["N", 0.4303, 0.8471, 0.8808], ["N", 0.8736, 0.7884, 0.4835], ["O", 0.2286, 0.3873, 0.2356], ["La", 0.1919, 0.9185, 0.2883], ["La", 0.9694, 0.3791, 0.8869], ["O", 0.3709, 0.2599, 0.5843], ["N", 0.2009, 0.4227, 0.8736], ["O", 0.977, 0.0421, 0.3472], ["O", 0.475, 0.5702, 0.6649], ["La", 0.2996, 0.6356, 0.6723], ["La", 0.3077, 0.0157, 0.6115], ["La", 0.3722, 0.7872, 0.3769], ["O", 0.9128, 0.7764, 0.618], ["O", 0.4878, 0.0998, 0.7873], ["La", 0.0162, 0.3635, 0.587], ["O", 0.7357, 0.5405, 0.7592], ["La", 0.4911, 0.1973, 0.3602], ["O", 0.9334, 0.5855, 0.4082], ["La", 0.2967, 0.3146, 0.6635], ["O", 0.6918, 0.2245, 0.4222], ["O", 0.3833, 0.8459, 0.6243], ["O", 0.0478, 0.14, 0.7704], ["N", 0.0426, 0.2143, 0.6491], ["O", 0.3021, 0.8444, 0.2354], ["La", 0.9689, 0.8386, 0.3991], ["La", 0.9374, 0.0093, 0.8465], ["La", 0.2272, 0.6062, 0.2463], ["O", 0.4225, 0.2591, 0.4471], ["O", 0.1635, 0.6765, 0.3233], ["O", 0.624, 0.8495, 0.5545], ["La", 0.9139, 0.6254, 0.6809], ["O", 0.5297, 0.1598, 0.6541], ["La", 0.2608, 0.6331, 0.8152], ["N", 0.0445, 0.512, 0.6625], ["N", 0.47, 0.7281, 0.2934], ["O", 0.8162, 0.022, 0.46], ["La", 0.6124, 0.2935, 0.7306], ["O", 0.1783, 0.7146, 0.4867], ["H", 0.6461, 0.5719, 0.2193], ["H", 0.0822, 0.0939, 0.2064], ["H", 0.4933, 0.6764, 0.2648], ["H", 0.019, 0.9345, 0.2095], ["H", 0.4355, 0.7742, 0.9045], ["H", 0.4913, 0.9362, 0.9025], ["H", 0.8835, 0.7529, 0.9178], ["H", 0.243, 0.434, 0.9104]]}, "structure_after_r2scan": {"lattice_angstrom": [[10.97, 0.0, 0.0], [-5.485, 9.5, 0.0], [0.0, 0.0, 25.474]], "sites_fractional": [["W", 0.1865, 0.7452, 0.065], ["S", 0.8543, 0.4112, 0.0027], ["S", 0.8548, 0.4104, 0.1253], ["W", 0.3573, 0.0802, 0.0635], ["S", 0.0221, 0.7456, 0.0038], ["S", 0.0218, 0.7441, 0.1274], ["W", 0.1923, 0.2487, 0.0632], ["S", 0.8555, 0.9109, 0.0026], ["S", 0.8524, 0.9103, 0.1255], ["W", 0.3577, 0.5769, 0.0638], ["S", 0.0207, 0.2431, 0.0021], ["S", 0.0212, 0.2426, 0.1246], ["W", 0.5267, 0.9126, 0.0638], ["S", 0.1897, 0.5794, 0.0032], ["S", 0.189, 0.5772, 0.1248], ["W", 0.5213, 0.412, 0.0629], ["S", 0.1869, 0.0764, 0.0027], ["S", 0.1915, 0.0812, 0.1244], ["W", 0.6877, 0.7443, 0.0638], ["S", 0.3568, 0.4126, 0.0009], ["S", 0.3572, 0.4114, 0.125], ["W", 0.8511, 0.0757, 0.0636], ["S", 0.5224, 0.7438, 0.0022], ["S", 0.5221, 0.7443, 0.1262], ["W", 0.6881, 0.2424, 0.0637], ["S", 0.3569, 0.9111, 0.0038], ["S", 0.3585, 0.9142, 0.1248], ["W", 0.8575, 0.5802, 0.0643], ["S", 0.523, 0.2451, 0.0016], ["S", 0.5229, 0.2461, 0.1251], ["W", 0.0202, 0.9088, 0.0651], ["S", 0.6902, 0.5786, 0.0019], ["S", 0.6885, 0.5773, 0.1252], ["W", 0.0213, 0.4104, 0.0639], ["S", 0.6885, 0.078, 0.0012], ["S", 0.6889, 0.0787, 0.1264], ["La", 0.6187, 0.9894, 0.8013], ["La", 0.0357, 0.4466, 0.4493], ["O", 0.7106, 0.7301, 0.376], ["La", 0.9568, 0.9769, 0.6915], ["La", 0.6774, 0.0807, 0.5044], ["La", 0.9713, 0.6686, 0.5375], ["La", 0.1902, 0.8608, 0.8971], ["O", 0.0941, 0.0083, 0.4467], ["La", 0.2516, 0.0027, 0.7656], ["La", 0.5162, 0.9415, 0.2505], ["O", 0.6391, 0.3965, 0.3533], ["La", 0.6919, 0.4141, 0.4479], ["O", 0.7332, 0.1371, 0.7269], ["La", 0.625, 0.9955, 0.6497], ["N", 0.0326, 0.9785, 0.2334], ["N", 0.8594, 0.4079, 0.5121], ["O", 0.9664, 0.2755, 0.3693], ["La", 0.4852, 0.5041, 0.3529], ["La", 0.661, 0.6687, 0.6021], ["La", 0.3655, 0.7449, 0.5352], ["O", 0.7542, 0.0108, 0.2721], ["O", 0.2438, 0.92, 0.3757], ["N", 0.5974, 0.5148, 0.5189], ["O", 0.5214, 0.9712, 0.3382], ["O", 0.4017, 0.2821, 0.7452], ["O", 0.9964, 0.8107, 0.7436], ["O", 0.7099, 0.8335, 0.6747], ["O", 0.9699, 0.3886, 0.2586], ["O", 0.0907, 0.2612, 0.4934], ["O", 0.4906, 0.8709, 0.4543], ["N", 0.305, 0.2695, 0.3238], ["O", 0.1805, 0.7931, 0.812], ["O", 0.9799, 0.4657, 0.8015], ["O", 0.1988, 0.0505, 0.6803], ["N", 0.3812, 0.5527, 0.4291], ["La", 0.2689, 0.3034, 0.8115], ["La", 0.6283, 0.7353, 0.4642], ["O", 0.0383, 0.6186, 0.8954], ["O", 0.1864, 0.0465, 0.8501], ["O", 0.5688, 0.5181, 0.2526], ["La", 0.1381, 0.1962, 0.3956], ["La", 0.993, 0.1948, 0.2734], ["N", 0.2468, 0.4564, 0.7519], ["O", 0.9242, 0.7162, 0.302], ["O", 0.2698, 0.5202, 0.5738], ["La", 0.6166, 0.3046, 0.5812], ["La", 0.3587, 0.2709, 0.2387], ["O", 0.4632, 0.0459, 0.538], ["La", 0.7513, 0.0539, 0.3766], ["O", 0.8355, 0.1438, 0.8549], ["O", 0.7553, 0.1673, 0.59], ["La", 0.3022, 0.9984, 0.4683], ["O", 0.1462, 0.9192, 0.5387], ["La", 0.9236, 0.6478, 0.8141], ["La", 0.5969, 0.6641, 0.7419], ["O", 0.9299, 0.8025, 0.8894], ["O", 0.7476, 0.8561, 0.7963], ["La", 0.7773, 0.8107, 0.2882], ["O", 0.7017, 0.4761, 0.6404], ["La", 0.8854, 0.4856, 0.3194], ["O", 0.4558, 0.7756, 0.7507], ["La", 0.9922, 0.3119, 0.7318], ["La", 0.3461, 0.3823, 0.5095], ["O", 0.4077, 0.0861, 0.265], ["La", 0.9773, 0.9986, 0.5204], ["N", 0.4245, 0.8399, 0.8817], ["N", 0.8533, 0.7498, 0.4876], ["O", 0.1921, 0.3312, 0.2238], ["La", 0.17, 0.8678, 0.2851], ["La", 0.9673, 0.379, 0.886], ["O", 0.3677, 0.2461, 0.5826], ["N", 0.2035, 0.4313, 0.8742], ["O", 0.9488, 0.0021, 0.3464], ["O", 0.4744, 0.5574, 0.6628], ["La", 0.2932, 0.618, 0.6697], ["La", 0.2973, 0.0009, 0.6109], ["La", 0.3498, 0.7482, 0.3809], ["O", 0.9175, 0.7764, 0.6165], ["O", 0.4883, 0.0962, 0.7887], ["La", 0.0064, 0.3436, 0.5892], ["O", 0.7336, 0.5324, 0.7568], ["La", 0.4654, 0.1572, 0.3559], ["O", 0.9139, 0.551, 0.4066], ["La", 0.2969, 0.302, 0.6654], ["O", 0.657, 0.1849, 0.4232], ["O", 0.3709, 0.8305, 0.6245], ["O", 0.0567, 0.135, 0.7705], ["N", 0.0449, 0.2083, 0.6516], ["O", 0.2773, 0.787, 0.2289], ["La", 0.9541, 0.7977, 0.3998], ["La", 0.9367, 0.0036, 0.8447], ["La", 0.2129, 0.5591, 0.2503], ["O", 0.3926, 0.2372, 0.4412], ["O", 0.1443, 0.6384, 0.323], ["O", 0.6148, 0.8348, 0.554], ["La", 0.914, 0.6203, 0.6809], ["O", 0.5216, 0.1497, 0.655], ["La", 0.2614, 0.6325, 0.8123], ["N", 0.0373, 0.4997, 0.6622], ["N", 0.4569, 0.6923, 0.2961], ["O", 0.8063, 0.9936, 0.459], ["La", 0.612, 0.2844, 0.7313], ["O", 0.1664, 0.6894, 0.4816], ["H", 0.64, 0.5193, 0.23], ["H", 0.0582, 0.0538, 0.205], ["H", 0.4816, 0.6436, 0.2665], ["H", 0.004, 0.8931, 0.2094], ["H", 0.4359, 0.7717, 0.906], ["H", 0.4897, 0.9333, 0.9003], ["H", 0.8759, 0.7383, 0.9171], ["H", 0.2442, 0.4482, 0.9116]]}, "definitions": "The barrier for holes is the channel's valence edge less the insulator's, and that for electrons is the insulator's conduction edge less the channel's. By our own rule, the glass's valence edge passes over one filled level for every 20 anions, which in oxides usually puts it 0.2 to 0.7 eV under the highest, and with nitrogen can put it further. Its conduction edge passes over up to as many empty levels that are spread over fewer than ten atoms.", "notes_on_the_results": {"why_null": "Most of this design's stacks have no gap, so charge can cross their interfaces and pin the line-up. The mean barriers are left null, as are those of each stack with no gap."}, "run_times": ["r²SCAN and HSE06 on the channel in our DFT code, 2 runs (3 to 12 atoms): 22 to 28 s each on 16 vCPUs (AMD EPYC, Intel Xeon).", "melt, quench and vibrations of the glass with PET-MAD, 6 runs (92 atoms): 1,346 to 2,414 s each on 4 vCPUs (AMD EPYC).", "r²SCAN relaxation of the glass in our DFT code, 6 runs (92 atoms): 142 to 926 s each on 16 vCPUs (AMD EPYC, Intel Xeon).", "levels of the glass in our DFT code, once with HSE06 and twice with dielectric-dependent PBE0, 6 runs (92 atoms): 283 to 610 s each on 16 vCPUs (AMD EPYC, Intel Xeon).", "melt and quench of the film with PET-MAD, 16 runs (111 atoms): 1,214 to 1,826 s each on 4 vCPUs (AMD EPYC).", "relaxation of the sheet on the film with PET-MAD and D3, 16 runs (147 atoms): 269 to 504 s each on 4 vCPUs (AMD EPYC).", "r²SCAN+rVV10 relaxation of the stack in our DFT code, 16 runs (147 atoms): 82 to 388 s each on 16 vCPUs (AMD EPYC, Intel Xeon)."]}